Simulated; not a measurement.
{"formula": "LaIrIn2", "space_group": "Cmcm", "property": "dilute substitutional solute", "of": {"solute": "Si"}, "method": {"name": "r²SCAN supercell, relaxed in a fixed cell and corrected for its strain", "program": "dft", "known_error": "In pure non-magnetic metals, plain r²SCAN missed 22 measured heats of solution by 0.13 eV on average and up to 0.5, 32 changes of volume by 0.6 Å³ and up to 3.8, with transition metals' the worst, and 18 bindings with a vacancy by 0.07 eV and up to 0.2, and all three heats at saturation were 0.3 to 0.7 eV too high; no compound was checked."}, "notes": ["One atom of Si took the place of one of In or Ir or La in a supercell of 48 atoms that repeats every 10.3 Å, and the atoms were relaxed in the fixed cell. Each of three unlike sites was calculated.", "The values leave out spin–orbit coupling."], "caution": "Some of these results are doubtful; see the notes after them.", "structure": {"cell": {"a": 4.465, "b": 10.285, "c": 8.14}, "sites": [["La", "4c", 0, 0.0648, 0.25], ["Ir", "4c", 0, 0.7865, 0.25], ["In", "8f", 0, 0.3504, 0.051]], "relaxed_in": "r²SCAN", "starting_structure": "a calculated one from the Materials Project"}, "values": {"replaces": "In", "heat_of_solution_from_its_element_eV": -0.35, "chemical_potential_of_the_replaced_atom_for_that_heat_from_its_element_eV": -0.48, "heat_of_solution_at_saturation_eV": 1.17, "change_of_volume_Å3_per_solute_atom": -6.5}, "ground_state": {"method": "r²SCAN", "program": "dft", "energy_above_hull_meV_per_atom": 0, "magnetic_order": "none"}, "notes_on_the_results": {"notes": ["Its heat of solution on In is −0.35 eV, counted from Si (space group Fd-3m), so dissolving it gives off heat. That is for the growth of the host that favours the solute most, with a chemical potential, counted from the element at 0 K, of −0.48 eV for In, in equilibrium with solid LaIrIn from Alexandria. The heat would be 0.51 eV on Ir and 0.85 eV on La, in the growth that favours each. So those differences needn't be site preferences. The Si prefers the site of In to that of Ir by 1.21 eV where the host is grown poorest in In, the site of In to that of Ir by 0.72 eV where it is poorest in Ir, and the site of In to that of Ir by 0.89 eV where it is poorest in La. At saturation the heat on In is 1.17 eV, with chemical potentials, counted from the elements at 0 K, of −1.39 eV for Si and −0.35 eV for In, in equilibrium with solid LaIn₃ from the Materials Project and solid LaIr₂Si (structure by analogy). That heat depends on how stable solid LaIr₂Si really is, for which only a predicted structure was used. The higher the heat at saturation, the less dissolves.", "With the Si on In, relaxing moves the nearest atoms: 3 Ir by 0.28 Å inwards on average; 4 In by 0.05 Å outwards on average; 1 La by 0.01 Å outwards. The Si ends 0.24 Å off the site, and as nearest neighbours has 3 Ir at 2.49 Å, 4 In at 3.09 to 3.45 Å and 3 La at 3.15 to 3.37 Å. By the cell's stress and the host's bulk modulus, each atom of Si would shrink the crystal by 6.5 Å³, or 28% of a mean atom's volume. This state has no moments, and no run started with one on the solute.", "On Ir the Si would change the volume by +5.7 Å³, and has 6 In at 2.87 to 2.92 Å and 3 La at 3.06 to 3.20 Å. On La it would change the volume by −7.1 Å³, ends 0.93 Å off the site, and has 2 Ir at 2.29 to 2.32 Å.", "No site between the atoms was calculated. Each cell was relaxed again after the Si had been pushed 0.3 Å off its place, so that no symmetry could hold it. That lowered the cell's energy by 0.33 eV for the lone Si on La, and the results above are for that form. A lower form may still have been missed. Zero-point motion and the entropy of vibrations are left out."]}, "run_times": {"this_property": ["Choice of a supercell: 4 s on 16 vCPUs (AMD EPYC).", "r²SCAN single point, 11 runs: from 38 s (8 atoms, 864 k-points) to 4.7 min (48 atoms, 144 k-points) on 16 vCPUs (AMD EPYC), summing to 18 min.", "r²SCAN relaxation in a fixed cell, 10 runs (48 atoms, 16 k-points): from 32 s (4 steps) to 2.2 min (9 steps) on 16 vCPUs (AMD EPYC), summing to 10 min.", "Together these used 7.4 vCPU-hours.", "Its runs, timed or not, include those on the perfect crystal, but not any shared ones behind its elements' energies and its competing phases."]}}